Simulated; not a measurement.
{"series": "Substitutes for Si, and its vacancy, at the 90° Shockley partial (C core; double period) in 3C-SiC", "what_changes": "the defect", "about": "These values are gathered from the members' own records, and the series may have further members that aren't given here. A pair of members is compared in the methods that have both. The methods disagree on it if two put it in opposite orders, each by more than any stated margin, and it's otherwise too close to tell if one is within that margin. Signs are counted likewise. A percentage is null where the mean size is within the margin. Agreement between methods doesn't show that they're right.", "quantities": [{"quantity": "the binding energy at the best place found, with the Fermi level at mid-gap unless a note says otherwise, in eV (positive for attraction)", "methods_and_checks": ["Plane-wave PAW DFT, on periodic arrays of dislocations 1 to 4 nm apart. r²SCAN relaxed the structures, and the other methods are single points. This kind of calculation missed its small check against measurements. In Si, r²SCAN binds neutral O 44% and neutral B 90% more strongly than measured, and neutral Au 53% more weakly, though measurements average over sites. A weaker check of sites, mostly against images of nitride alloys, passed with 9 of 10: in eight cases in GaN, AlN and diamond (four from one experiment) r²SCAN puts the solute on the observed side of the core, as its size alone would, and in GaN it picks the dislocation that gathers more Al, but not the one that gathers more Mg. Binding energies in other hosts, and the charge levels, are unchecked."], "members": [{"member": "vacancy", "note": "Its charge is +1 at the core and +2 in the perfect crystal.", "r²SCAN": 2.75, "HSE06": 2.48, "dielectric-dependent r²SCAN hybrid": 2.76}, {"member": "Be", "note": "Its charge is 0 at the core and −1 in the perfect crystal.", "r²SCAN": 1.07, "HSE06": 1.27, "dielectric-dependent r²SCAN hybrid": 1.13}, {"member": "B", "note": "Its charge is 0 at the core and −1 in the perfect crystal.", "r²SCAN": 0.72, "HSE06": 0.79, "dielectric-dependent r²SCAN hybrid": 0.84}, {"member": "C", "r²SCAN": 0.94, "HSE06": 0.96, "dielectric-dependent r²SCAN hybrid": 0.97}, {"member": "N", "note": "Its charge is +1 at the core and +1 in the perfect crystal. The guest has left its site and is bonded to Si, as when it changes places with a neighbour, both at the core and in the perfect crystal.", "r²SCAN": 2.04, "HSE06": 2.08, "dielectric-dependent r²SCAN hybrid": 2.14}, {"member": "Mg", "note": "Its charge is 0 at the core and −1 in the perfect crystal.", "r²SCAN": 1.55, "HSE06": 1.74, "dielectric-dependent r²SCAN hybrid": 1.7}, {"member": "Al", "note": "Its charge is −1 at the core and −1 in the perfect crystal.", "r²SCAN": 0.51, "HSE06": 0.51, "dielectric-dependent r²SCAN hybrid": 0.53}, {"member": "P", "note": "Its charge is +1 at the core and +1 in the perfect crystal.", "r²SCAN": 0.29, "HSE06": 0.3, "dielectric-dependent r²SCAN hybrid": 0.3}, {"member": "Sc", "note": "Its charge is 0 at the core and −1 in the perfect crystal.", "r²SCAN": 1.49, "HSE06": 1.57, "dielectric-dependent r²SCAN hybrid": 1.56}, {"member": "Ti", "r²SCAN": 0.83, "HSE06": 0.84, "dielectric-dependent r²SCAN hybrid": 0.85}, {"member": "V", "note": "Its charge is 0 at the core and +1 in the perfect crystal.", "r²SCAN": 0.71, "HSE06": 0.84, "dielectric-dependent r²SCAN hybrid": 0.92}, {"member": "Cr", "r²SCAN": 0.69, "HSE06": 0.69, "dielectric-dependent r²SCAN hybrid": 0.7}, {"member": "Fe", "note": "Its charge is 0 at the core and −1 in the perfect crystal.", "r²SCAN": 1.39, "HSE06": 1.26, "dielectric-dependent r²SCAN hybrid": 1.2}, {"member": "Ni", "note": "Its charge is 0 at the core and −1 in the perfect crystal.", "r²SCAN": 1.4, "HSE06": 1.31, "dielectric-dependent r²SCAN hybrid": 1.24}, {"member": "Cu", "r²SCAN": 1.62, "HSE06": 1.77, "dielectric-dependent r²SCAN hybrid": 1.71}, {"member": "Ga", "note": "Its charge is −1 at the core and −1 in the perfect crystal.", "r²SCAN": 0.53, "HSE06": 0.53, "dielectric-dependent r²SCAN hybrid": 0.55}, {"member": "Ge", "r²SCAN": 0.29, "HSE06": 0.29, "dielectric-dependent r²SCAN hybrid": 0.29}, {"member": "As", "note": "Its charge is +1 at the core and +1 in the perfect crystal.", "r²SCAN": 0.26, "HSE06": 0.25, "dielectric-dependent r²SCAN hybrid": 0.25}, {"member": "Nb", "note": "Its charge is +1 at the core and +1 in the perfect crystal.", "r²SCAN": 0.98, "HSE06": 0.97, "dielectric-dependent r²SCAN hybrid": 0.99}, {"member": "Mo", "note": "Its charge is 0 at the core and +1 in the perfect crystal.", "r²SCAN": 1.66, "HSE06": 1.3, "dielectric-dependent r²SCAN hybrid": 1.49}, {"member": "In", "note": "Its charge is −1 at the core and −1 in the perfect crystal.", "r²SCAN": 1.19, "HSE06": 1.17, "dielectric-dependent r²SCAN hybrid": 1.22}, {"member": "Sn", "r²SCAN": 1.02, "HSE06": 1.0, "dielectric-dependent r²SCAN hybrid": 1.03}, {"member": "Ta", "note": "Its charge is +1 at the core and +1 in the perfect crystal.", "r²SCAN": 0.94, "HSE06": 0.96, "dielectric-dependent r²SCAN hybrid": 0.98}, {"member": "W", "note": "Its charge is 0 at the core and +1 in the perfect crystal.", "r²SCAN": 1.79, "HSE06": 1.48, "dielectric-dependent r²SCAN hybrid": 1.65}], "agreement": {"margin": 0.03, "all methods": {"on_each_member's_sign": {"agree": 24, "disagree": 0}, "on_each_pair's_order": {"agree": 249, "disagree": 8, "too_close_to_tell": 19}}, "HSE06 against r²SCAN": {"on_each_member's_sign": {"agree": 24, "disagree": 0}, "on_each_pair's_order": {"agree": 252, "disagree": 7, "too_close_to_tell": 17}, "mean_difference": -0.0125, "mean_absolute_difference_as_percent_of_the_mean_size": 8.0, "mean_absolute_difference_in_changes_between_members_as_percent_of_their_mean_size": 21.4}, "dielectric-dependent r²SCAN hybrid against r²SCAN": {"on_each_member's_sign": {"agree": 24, "disagree": 0}, "on_each_pair's_order": {"agree": 255, "disagree": 6, "too_close_to_tell": 15}, "mean_difference": 0.0142, "mean_absolute_difference_as_percent_of_the_mean_size": 6.3, "mean_absolute_difference_in_changes_between_members_as_percent_of_their_mean_size": 15.2}}}]}